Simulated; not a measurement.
{"formula": "ZnMnSnS4", "space_group": "Imma", "property": "electric field gradients and quadrupole couplings", "method": {"name": "r²SCAN", "program": "dft", "known_error": "In our tests on 74 crystals, none a known magnet or with a U, 83 quadrupole couplings lay typically 10% from the measured ones, but small ones can be far off, and in four salts with nearly degenerate d orbitals Fe's Mössbauer splittings were mostly 1.6 to 3 times too large."}, "notes": ["The gradients are for atoms at rest. Vzz is the tensor's principal value of largest size. A coupling is the size of eQVzz/h, for the isotope's tabulated quadrupole moment Q (Stone, IAEA, INDC(NDS)-0833, 2021). A site's number counts its element's sites in the structure's order.", "Spin–orbit coupling is left out, which can move the gradients at and beside Sn. In our tests it moved some heavy elements' by next to nothing, and Bi's in Bi₂Se₃ by over half.", "The gradients are those of the magnetic state, whose order, uneven filling of the orbitals or slight distortion can give a site a gradient or an asymmetry that the structure's symmetry forbids. Where it makes a site's atoms differ, the largest is given. An NQR line leaves out the hyperfine field of that order, which would split it.", "The remaining notes are on the crystal's structure and ground state.", "r²SCAN can give a metal moments that are too large, or that the real one lacks, and can choose the wrong order."], "caution": "Some of these results are doubtful; see the notes after them.", "values": {"sites": {"Zn": {"Vzz_1e21_V_per_m2": -3.01, "asymmetry": 0.62, "isotope": "67Zn", "quadrupole_coupling_size_MHz": 8.89, "highest_NQR_line_MHz": 2.5}, "Mn": {"Vzz_1e21_V_per_m2": 1.26, "asymmetry": 0.62, "Vzz_axis": "towards a neighbouring S", "isotope": "55Mn", "quadrupole_coupling_size_MHz": 10.0, "highest_NQR_line_MHz": 2.83}, "Sn": {"Vzz_1e21_V_per_m2": -6.7, "asymmetry": 0.21}, "S1": {"Vzz_1e21_V_per_m2": 8.87, "asymmetry": 0.98, "isotope": "33S", "quadrupole_coupling_size_MHz": 14.9, "highest_NQR_line_MHz": 8.54}, "S2": {"Vzz_1e21_V_per_m2": -7.61, "asymmetry": 0.07, "isotope": "33S", "quadrupole_coupling_size_MHz": 12.8, "highest_NQR_line_MHz": 6.39}}}, "structure": {"cell": {"a": 7.331, "b": 7.509, "c": 10.415}, "sites": [["Zn", "4e", 0, 0.25, 0.6458], ["Mn", "4c", 0.25, 0.25, 0.25], ["Sn", "4a", 0, 0, 0], ["S", "8h", 0, 0.0158, 0.2421], ["S", "8i", 0.2454, 0.25, 0.0031]], "relaxed_in": "r²SCAN", "starting_structure": "a calculated one from the Alexandria database"}, "ground_state": {"method": "r²SCAN", "program": "dft", "energy_above_hull_meV_per_atom": 41, "magnetic_order": "antiferromagnetic"}, "notes_on_the_results": {"notes": ["By Löwdin's projections, Mn's d orbitals hold 5.34 electrons, and dxy + dx²−y² − (dxz + dyz)/2 − dz² is +0.02, with z along the axis of Vzz. These counts move charge from anions to cations, so they compare only between sites with like neighbours, and to about 0.03 electron. A positive imbalance makes Vzz more positive, but uneven p orbitals, which aren't counted, often outweigh it.", "At Zn, Sn, S1 and S2, a coarser mesh of k-points may change the gradient by up to a quarter, or by 0.04 × 10²¹ V/m² where it is small.", "Where the asymmetry is near 1, Vzz's sign and axis say little.", "The remaining notes are on the crystal's structure and ground state.", "The ground state's bands, in r²SCAN, touch or overlap only slightly, and that functional can close a real gap."]}, "run_times": {"this_property": ["r²SCAN single point with electric field gradients, 2 runs (28 atoms, spin-polarised): 35 s (96 k-points) and 40 s (200 k-points) on 16 vCPUs (AMD EPYC).", "r²SCAN single point (28 atoms, 150 k-points, spin-polarised): 48 s on 16 vCPUs (AMD EPYC).", "Together these used 33 vCPU-minutes."]}}